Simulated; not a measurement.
{"formula": "CoAuS2", "space_group": "R-3m", "property": "Seebeck coefficient against doping and temperature", "of": {"carriers": "holes"}, "method": {"name": "Boltzmann equation at a constant relaxation time, on r²SCAN's bands with spin–orbit coupling", "program": "The DFT code and BoltzTraP2 26.3.1", "known_error": "In our tests on 18 doped crystals with gaps under 1 eV in r²SCAN, it missed 76 measured coefficients by 24 μV/K in the median, and nine in ten by under 100."}, "notes": ["BoltzTraP2 interpolated the bands from 403 k-points that symmetry leaves distinct, and misses further points near the edges by about 1 meV.", "Each mass is that of one parabolic band with as many holes and the same conductivity or Seebeck coefficient. Those are of the holes alone, and count the undoped crystal's own among them.", "The values without an axis are for grains of all orientations side by side.", "While one sign of carrier conducts, the coefficient depends on how the relaxation time changes with energy, and not on its length. The second set of values has scattering in proportion to the density of states, which in doped crystals missed measurements by more, nearly always falling short, and sometimes had the wrong sign.", "Doping only moves the Fermi level in the static crystal's bands, which is crude at 10²¹ per cm³. Phonon drag and polarons are left out, and whether the crystal can be so doped or so heated isn't calculated.", "The remaining notes are on the crystal's structure and ground state.", "With spin–orbit coupling a gap in r²SCAN is usually too narrow, so it needn't be nearer the real one than the gap without."], "caution": "Some of these results are doubtful; see the notes after them.", "structure": {"cell": {"a": 3.358, "c": 20.705}, "sites": [["Co", "3a", 0, 0, 0], ["Au", "3b", 0, 0, 0.5], ["S", "6c", 0, 0, 0.3883]], "relaxed_in": "r²SCAN", "starting_structure": "a calculated one from the Open Quantum Materials Database"}, "values": {"net_doping_per_cm3": [1e+18, 1e+19, 1e+20, 1e+21], "seebeck_coefficient_microvolt_per_K": {"300 K": [498, 304, 143, 55], "600 K": [-40, 379, 239, 101], "900 K": [-163, -36, 271, 140]}, "seebeck_coefficient_with_scattering_by_density_of_states_microvolt_per_K": {"300 K": [418, 227, 78, 24], "600 K": [140, 315, 157, 48], "900 K": [-19, 77, 198, 71]}, "seebeck_coefficient_by_axis_microvolt_per_K": {"a": {"300 K": [498, 305, 148, 60], "600 K": [-102, 379, 250, 110], "900 K": [-201, -75, 280, 153]}, "c": {"300 K": [498, 304, 139, 51], "600 K": [18, 379, 230, 93], "900 K": [-122, 3, 263, 125]}}, "conductivity_over_relaxation_time_1e18_per_ohm_m_s": {"300 K": [0.03, 0.3, 2.7, 23], "600 K": [0.1, 0.28, 2.6, 23], "900 K": [0.95, 0.91, 2.5, 22]}, "conductivity_over_relaxation_time_by_axis_1e18_per_ohm_m_s": {"a": {"300 K": [0.019, 0.19, 1.7, 17], "600 K": [0.076, 0.18, 1.7, 17], "900 K": [0.74, 0.69, 1.8, 16]}, "c": {"300 K": [0.053, 0.52, 4.8, 36], "600 K": [0.16, 0.47, 4.3, 35], "900 K": [1.4, 1.4, 4.0, 32]}}, "undoped_seebeck_coefficient_microvolt_per_K": {"300 K": -301, "600 K": -213, "900 K": -176}, "undoped_seebeck_coefficient_with_scattering_by_density_of_states_microvolt_per_K": {"300 K": 158, "600 K": -1, "900 K": -30}, "undoped_seebeck_coefficient_by_axis_microvolt_per_K": {"a": {"300 K": -408, "600 K": -269, "900 K": -213}, "c": {"300 K": -200, "600 K": -157, "900 K": -135}}, "undoped_conductivity_over_relaxation_time_1e18_per_ohm_m_s": {"300 K": 0.00039, "600 K": 0.11, "900 K": 0.96}, "undoped_conductivity_over_relaxation_time_by_axis_1e18_per_ohm_m_s": {"a": {"300 K": 0.00029, "600 K": 0.082, "900 K": 0.75}, "c": {"300 K": 0.0006, "600 K": 0.16, "900 K": 1.4}}, "undoped_carriers_of_each_sign_per_cm3": {"300 K": 4800000000000000.0, "600 K": 1.4e+18, "900 K": 1.4e+19}, "fermi_level_below_the_valence_band_top_eV": {"300 K": [-0.08, -0.02, 0.06, 0.25], "600 K": [-0.19, -0.11, 0.02, 0.23], "900 K": [-0.2, -0.18, -0.04, 0.21]}, "conductivity_mass_in_electron_masses": {"300 K": [0.93, 0.95, 1.0, 1.2], "600 K": [1.1, 1.1, 1.1, 1.2], "900 K": [1.2, 1.2, 1.2, 1.3]}, "seebeck_mass_in_electron_masses": {"300 K": [1.0, 1.1, 1.2, 1.9], "600 K": [1.4, 1.4, 1.4, 1.8], "900 K": [1.6, 1.6, 1.6, 1.8]}, "highest_power_factor_over_relaxation_time_1e10_W_per_m_K2_s": {"300 K": 7.2, "600 K": 23, "900 K": 42}, "doping_at_that_power_factor_per_cm3": {"300 K": 9e+20, "600 K": 9e+20, "900 K": 1e+21}, "seebeck_coefficient_at_that_power_factor_microvolt_per_K": {"300 K": 57, "600 K": 105, "900 K": 140}, "with_a_coefficient_of_at_least_100_microvolt_per_K": {"highest_power_factor_over_relaxation_time_1e10_W_per_m_K2_s": {"300 K": 6.3}, "doping_at_that_power_factor_per_cm3": {"300 K": 2e+20}, "seebeck_coefficient_at_that_power_factor_microvolt_per_K": {"300 K": 101}}, "gap_of_these_bands_eV": 0.47}, "ground_state": {"method": "r²SCAN", "program": "dft", "energy_above_hull_meV_per_atom": 0, "magnetic_order": "none"}, "notes_on_the_results": {"notes": ["The undoped crystal's own electrons and holes change the coefficient by 10 μV/K or more up to 10¹⁹ per cm³ at 600 K and up to 10²⁰ at 900 K, and the second set's often at heavier doping and lower temperature too. Those values, of which some even have their sign reversed, hang on the gap, and on giving electrons and holes the same relaxation time. r²SCAN usually makes a gap too narrow. HSE06 gives these bands a gap of 1.19 eV.", "The bands have a gap of 0.47 eV, against a gap of 0.57 eV without spin–orbit coupling.", "Within 0.3 eV of their top, the valence bands have maxima at the zone-boundary point k = (0, 0, 1.5) (one valley) and at the zone-boundary point k = (0, 0, 1.5) (one valley, 0.19 eV lower). Here k is in the reciprocal axes of the conventional cell. Valleys with a barrier of under 15 meV between them count as one.", "The undoped values hang on the gap, and the coefficient above all on the assumption that electrons and holes have the same relaxation time. At 300 K the two sets disagree even in its sign, so the bands alone don't settle it. At 300 K they hold only for a perfect crystal, since a real one's defects can outnumber so few carriers.", "The highest power factor is sought among the dopings of 10¹⁷ to 10²¹ per cm³ that give the coefficient the carriers' own sign, and leave the Fermi level within 0.5 eV of the gap. At 900 K it is still rising at one of those limits. At 300 K its coefficient is under 100 μV/K in size, so the carriers' own conduction of heat would leave a poor thermoelectric.", "The remaining notes are on the crystal's structure and ground state.", "At its size, the gap in r²SCAN is typically 20 to 40% too narrow, by our tests, and can be under half the real one."]}, "run_times": {"this_property": ["r²SCAN+SOC single point with band energies (4 atoms, 338 k-points, bands at 80 k-points): 23 s on 4 vCPUs (Intel Xeon).", "r²SCAN+SOC single point with band energies, 2 runs (4 atoms, 338 k-points): 6 s (bands at 133 k-points) and 14 s (bands at 230 k-points) on 16 vCPUs.", "BoltzTraP2, band interpolation and Boltzmann transport (4 atoms, 5 bands, 403 irreducible k-points): 9 s on 4 vCPUs (AMD EPYC).", "BoltzTraP2, band interpolation and search for valleys (4 atoms, 5 bands, 403 irreducible k-points): 7 s on 4 vCPUs (AMD EPYC).", "Together these used 7.9 vCPU-minutes."]}}